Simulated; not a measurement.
{"formula": "Cs2RbNiCl6", "space_group": "Fm-3m", "property": "band gap", "method": {"name": "HSE06, without phonons or spin–orbit coupling", "program": "The DFT code, with its own PAW data", "known_error": "In our tests on 44 magnetic insulators of 3d metals, HSE06 missed the measured gap, mostly an edge of absorption, by 0.7 eV on average, and was usually too wide."}, "notes": ["HSE06 can hold up moments and open a false gap in a compound that is really a metal, as many with one d electron or a mixed valence are.", "The remaining notes are on the crystal's structure and ground state.", "r²SCAN+U+rVV10 can choose the wrong magnetic order, or give one to a crystal that really has none."], "caution": "The crystal's structure or ground state is in some doubt; see the notes after the results.", "structure": {"cell": {"a": 10.675}, "sites": [["Cs", "8c", 0.25, 0.25, 0.25], ["Rb", "4a", 0, 0, 0], ["Ni", "4b", 0.5, 0.5, 0.5], ["Cl", "24e", 0.2824, 0, 0]], "relaxed_in": "r²SCAN+U+rVV10 (U = 2.4 eV on Ni)", "starting_structure": "a calculated one from the Alexandria database"}, "values": {"band_gap_eV": 0.57, "gap_type": null, "least_direct_gap_eV": null, "sizes_of_the_largest_moments_within_atomic_spheres_μB": {"Ni": 1.17}}, "ground_state": {"method": "r²SCAN+U+rVV10", "program": "dft", "energy_above_hull_meV_per_atom": 95, "band_gap_eV": 0.0, "magnetic_order": "ferromagnetic", "kind_of_order_is_decided_in_this_method": false}, "notes_on_the_results": {"notes": ["By itself the majority spin has a gap of 0.57 eV, and the minority spin one of 3.64.", "The band edges were sought over the whole zone, but the least direct gap wasn't.", "HSE06's state is the lowest that the DFT code found in a search among other orbitals, spin states and valences, in the ground state's cell and magnetic order.", "It lies 14 meV per atom below the state that HSE06 reaches without a search, which has no gap.", "Its orbitals appear to be complex ones, which carry currents even without spin–orbit coupling, since the DFT code gave up the symmetry between k and −k for them.", "Exact exchange can favour those in a structure that is held symmetric, whereas a distortion might favour real orbitals, with another gap.", "The search can miss a lower state, and doesn't try orders of the charges or orbitals that need a larger cell.", "The gap is from a k-mesh of 64 points, and changes by under 1% on one of 216.", "The structure was relaxed as a metal's, since r²SCAN+U+rVV10 leaves it no gap.", "The remaining notes are on the crystal's structure and ground state.", "The magnetic order is undecided, since the lowest states are too close to rank with confidence.", "The crystal comes out as a metal with its U, which suits insulators: a U favours moments, and an order of charges or orbitals that would open a gap can be missed."]}, "run_times": {"this_property": ["HSE06 single point (10 atoms, 4×4×4 k-mesh, spin-polarised): 29 s on 16 vCPUs (Intel Xeon).", "HSE06 search for a lower state of the electrons (10 atoms, 4×4×4 k-mesh, spin-polarised): 9.1 min on 16 vCPUs (Intel Xeon).", "HSE06 single point with a search for the band edges (10 atoms, 4×4×4 k-mesh, spin-polarised): 4.5 min on 16 vCPUs (Intel Xeon).", "HSE06 single point with a search for the band edges, on a denser k-mesh (10 atoms, 6×6×6 k-mesh, spin-polarised): 4.3 min on 16 vCPUs (Intel Xeon).", "Together these used 4.9 vCPU-hours."]}}